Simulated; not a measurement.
{"formula": "Li3Y3USe8", "space_group": "R-3m", "property": "effective masses", "method": {"name": "r²SCAN+rVV10 without spin–orbit coupling or phonons, as the bare bands' conductivity masses, averaged over each edge's carriers at 300 K", "program": "The DFT code and BoltzTraP2 26.3.1"}, "notes": ["A carrier's mass is the harmonic mean over directions.", "The distance to the next band is the least at one k-point, among the states within 0.1 eV of the edge.", "The masses are averaged over magnetic domains.", "The moments are held in their order, which a real crystal may have lost at 300 K. Another order, even of nearly the same energy, can halve or double a heavy mass.", "Values are capped at 50 mₑ. A heavier mass is only rough, and the interpolation's noise can make it far too light.", "In reality an actinide's 5f bands are much changed by spin–orbit coupling and by correlation, which are left out, so the figures for any edge that is made of them are only a rough guide.", "The remaining notes are on the crystal's structure and ground state.", "A partly filled 5f shell has several states in r²SCAN, and a calculation can end in one that is up to 0.1 eV per atom above the lowest, with another gap and another ranking of the magnetic orders.", "The ground state's moments on uranium are the spins alone, without the orbital moments that spin–orbit coupling brings. The real moments on uranium, and their order, may be quite different, or they may vanish.", "r²SCAN puts the filled 5f levels of uranium too high and the empty ones too low, so the real gap may be much wider than r²SCAN's.", "With spin–orbit coupling a gap in r²SCAN+rVV10 is usually too narrow, so it needn't be nearer the real one than the gap without.", "r²SCAN+rVV10 can choose the wrong magnetic order, or give one to a crystal that really has none."], "caution": "Some of these results are doubtful; see the notes after them.", "values": {"electron_mass_mₑ": 8.6, "electron_masses_by_direction_mₑ": {"in the ab plane": 5.9, "along c": "over 50"}, "electron_density_of_states_mass_mₑ": 7.4, "effective_density_of_conduction_states_at_300_K_per_cm3": 5.1e+20, "distance_to_the_next_conduction_band_of_its_spin_eV": 0.08, "hole_mass_mₑ": 14, "hole_masses_by_direction_mₑ": {"in the ab plane": 11, "along c": 29}, "hole_density_of_states_mass_mₑ": 11, "effective_density_of_valence_states_at_300_K_per_cm3": 8.9e+20, "distance_to_the_next_valence_band_of_its_spin_eV": 0.0}, "structure": {"cell": {"a": 8.155, "c": 19.202}, "sites": [["Li", "9d", 0.5, 0, 0.5], ["Y", "9e", 0.5, 0, 0], ["U", "3a", 0, 0, 0], ["Se", "6c", 0, 0, 0.2487], ["Se", "18h", 0.1657, 0.8343, 0.0835]], "relaxed_in": "r²SCAN+rVV10", "starting_structure": "a calculated one from the Alexandria database"}, "ground_state": {"method": "r²SCAN+rVV10", "program": "dft", "energy_above_hull_meV_per_atom": 22, "magnetic_order": "antiferromagnetic"}, "notes_on_the_results": {"notes": ["Electrons: 5.91 mₑ in the ab plane and 93 along c, with a harmonic mean of 8.59. Their density-of-states mass, with all bands and valleys, is 7.43 mₑ. At the edge's own wavevector, the next band of its spin lies 0.27 eV higher. Among the states within 0.1 eV of the edge, that vertical distance falls to about 0.08 eV.", "HSE06 puts a band edge in another valley, so the masses may differ from these.", "The gap of these bands, 0.88 eV, is well under HSE06's, 2.28, so their edges may be other states than the real ones, or have other shapes.", "The magnetic cell is twice as large as the crystal's primitive cell. That folds the bands, so the next band can be the same one, brought from another wavevector.", "The remaining notes are on the crystal's structure and ground state.", "A distortion to a lower symmetry shifts atoms by up to 0.02 Å, which is averaged out in the structure that is given.", "The ground state's band edges weren't searched for again with spin–orbit coupling, so its gap with that may be too wide."], "on_the_method": {"known_error": "We have no test on magnets or on bands as narrow as its electrons' and holes', whose masses depend strongly on the functional, and whose real carriers often hop as small polarons."}}, "run_times": {"this_property": ["r²SCAN+rVV10 single point with band energies, 4 runs (30 atoms, 60 k-points, spin-polarised): from 4.0 min (bands at 46 k-points) to 12 min (bands at 320 k-points) on 16 vCPUs (Intel Xeon), summing to 35 min.", "BoltzTraP2, band interpolation and Boltzmann transport (30 atoms, 16 bands, 302 irreducible k-points): 6 s on 4 vCPUs (AMD EPYC).", "Together these used 9.3 vCPU-hours."]}}